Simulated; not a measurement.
{"formula": "CoMn2Ti2S8", "space_group": "C2/m", "property": "plasma frequency and Fermi velocity", "method": {"name": "r²SCAN", "program": "The DFT code and BoltzTraP2 26.3.1", "known_error": "In our tests on 28 metals, its plasma frequencies missed the measured ones by 13% in the median and were mostly too high, most of all in the magnets Fe and FeSn, at 1.7 and 2.6 times the measured."}, "notes": ["BoltzTraP2 interpolated the bands from 1902 irreducible k-points. The sums over the Fermi surface are at 300 K, without spin–orbit coupling. The plasma frequency is Drude's, unscreened. All electrons are taken to have one mean free path λ, which isn't calculated. Correlations that make electrons heavier are left out.", "These are the figures of the magnetic order that is given, and can change much with that order.", "The remaining notes are on the crystal's structure and ground state.", "Without a U, r²SCAN can turn an insulating sulfide or selenide with moments into a metal, as r²SCAN did GaV₄S₈ in our tests, though most such metals had no gap in HSE06 either.", "r²SCAN can give a metal moments that are too large, or that the real one lacks, and can choose the wrong order."], "structure": {"cell": {"a": 11.128, "b": 6.912, "c": 8.027, "beta": 132.24}, "sites": [["Co", "2a", 0, 0, 0], ["Mn", "4h", 0, 0.2607, 0.5], ["Ti", "4i", 0.2623, 0, 0.0162], ["S", "4i", 0.0261, 0, 0.3254], ["S", "4i", 0.4578, 0, 0.6681], ["S", "8j", 0.2067, 0.2447, 0.17]], "relaxed_in": "r²SCAN", "starting_structure": "a calculated one, made by putting other elements into a structure from the Materials Project or the Crystallography Open Database and relaxing it with the learned potential PET-OMat"}, "values": {"plasma_frequency_eV": 1.8, "rms_fermi_velocity_1e5_m_per_s": 3.02, "resistivity_times_mean_free_path_1e-16_ohm_m2": 50.0, "lowest_plasma_frequency_eV": 1.27, "highest_plasma_frequency_eV": 2.46, "resistivity_times_mean_free_path_along_best_axis_1e-16_ohm_m2": 28.8, "resistivity_times_mean_free_path_along_worst_axis_1e-16_ohm_m2": 83.5, "spin_polarisation_of_current_percent": 100}, "ground_state": {"method": "r²SCAN", "program": "dft", "energy_above_hull_meV_per_atom": 60, "magnetic_order": "ferromagnetic"}, "notes_on_the_results": {"notes": ["The plasma frequency is 2.46 eV at 18° from [101], 1.43 at 6° from [10−1] and 1.27 along b, with a root mean square of 1.80.", "The resistivity times λ is 28.8 × 10⁻¹⁶ Ω m² at 19° from [101], 75.3 at 5° from [10−1] and 83.5 along b, with a harmonic mean of 50.0.", "The mean plasma frequency is 1.80 eV for the majority spin and 0.00 eV for the minority spin, which add in squares. In these sums the two spins have 0.24 and 0.00 states per eV and atom. With one relaxation time, the current's spin polarisation is 100%, in favour of the majority spin."]}, "run_times": {"this_property": ["r²SCAN single point with band energies, 11 runs (13 atoms, 360 k-points, spin-polarised): from 28 s (bands at 100 k-points) to 76 s (bands at 475 k-points) on 16 vCPUs (AMD EPYC), summing to 9.4 min.", "BoltzTraP2, band interpolation and Boltzmann transport, 4 runs (13 atoms): from 4 s (8 bands, 100 irreducible k-points) to 23 s (10 bands, 1,902 irreducible k-points) on 4 vCPUs (AMD EPYC), summing to 38 s.", "Together these used 2.5 vCPU-hours."]}}